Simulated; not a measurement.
{"formula": "U2Pu3O10", "space_group": "C2/m", "property": "magnetic ground state among collinear orders", "method": {"name": "r²SCAN+U (U = 1 eV on uranium)", "program": "dft", "known_error": "On oxides and halides of Ce and uranium we have tested it on only two measured magnets, which are too few to give its error."}, "notes": ["The moments are spins alone, and a site's is that within a sphere whose radius is about 0.4 of its atom's shortest bond.", "A label such as Pu1 counts that element's sites, in the structure's order.", "The values with spin–orbit coupling rest on a further run, with no atom moved and the spins started along c. All the others leave it out. A small change in an actinide's spin doesn't show that the coupling matters little.", "A partly filled 5f shell has several states in r²SCAN, and a calculation can end in one that is up to 0.1 eV per atom above the lowest, with another gap and another ranking of the magnetic orders.", "The moments on uranium and plutonium are the spins alone, without the orbital moment, which opposes the spin and is usually as large or larger. The real moments on uranium and plutonium, and their order, may be quite different, or they may vanish.", "r²SCAN puts the filled 5f levels of plutonium too high and the empty ones too low, so the real gap may be much wider than r²SCAN's, as it was by 1.5 to 2 eV in our tests of three dioxides."], "caution": "Some of these results are doubtful; see the notes after them.", "structure": {"cell": {"a": 12.137, "b": 5.427, "c": 8.591, "beta": 134.97}, "sites": [["U", "4i", 0.1998, 0, 0.7989], ["Pu", "2a", 0, 0, 0], ["Pu", "4i", 0.3995, 0, 0.6002], ["O", "4h", 0, 0.2477, 0.5], ["O", "8j", 0.1005, 0.25, 0.9005], ["O", "8j", 0.2007, 0.2493, 0.3002]], "relaxed_in": "r²SCAN+U (U = 1 eV on uranium)", "starting_structure": "a guess, made by putting other elements into another crystal's structure, and relaxing or resizing it with learned potentials"}, "values": {"magnetic_order": "ferromagnetic", "kind_of_order_is_decided_in_this_method": true, "net_moment_μB_per_formula_unit": 16.0, "magnetisation_T": 0.93, "site_moments_μB": {"U": 1.56, "Pu1": 3.75, "Pu2": 3.75, "O1": -0.03, "O2": -0.04, "O3": -0.04}, "with_spin_orbit": {"sizes_of_spin_moments_μB": {"U": 1.47, "Pu": 3.58}, "net_spin_moment_μB_per_formula_unit": 15.36}, "without_it_on_the_same_k_points": {"sizes_of_spin_moments_μB": {"U": 1.56, "Pu": 3.75}, "net_spin_moment_μB_per_formula_unit": 16.0}}, "ground_state": {"method": "r²SCAN+U", "program": "dft", "energy_above_hull_meV_per_atom": 1}, "notes_on_the_results": {"notes": ["By their coarse meshes of k-points, the list's energies can be several meV off.", "This is the lowest state found from 34 collinear starts. The list's distances and energies, per U or Pu atom, are from rougher runs with fewer k-points, on the structure relaxed from parallel spins. With the two compared states relaxed and with the full k-points, the best other state lies 6.9 meV per U or Pu atom higher. The list leaves out further states, from +13.2 up.", "An order of the f orbitals strains the crystal by up to 1.0% and shifts atoms by up to 0.07 Å, which is averaged out in the structure that is given. Before that averaging, U has 8 O at 2.27 to 2.41 Å; Pu2 has 8 O at 2.32 to 2.39 Å; Pu1 has 8 O at 2.32 to 2.39 Å.", "The electrons with a U may settle in several states, and this is the lowest that a search found in this cell. The orbitals with a U have less symmetry than the starting structure, and the atoms were free to follow. An order of f orbitals can distort a crystal far more here than it really does."]}}